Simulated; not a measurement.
{"formula": "Y2MgFe2", "space_group": "P4/mbm", "property": "Bader charges", "method": {"name": "r²SCAN, with Bader's analysis of the density", "program": "our DFT code", "known_error": "In our tests on over 100 crystals, our DFT code's and VASP's mean charges of an element differed by 0.01 e in the median, and by about 0.3 e at most, in perchlorates, where our DFT code's match a calculation with all the electrons."}, "notes": ["A Bader charge is not an oxidation state: in a salt it's usually smaller, and in an alloy it also counts how the atoms share the space.", "Our own script averages the atoms' charges, and gives any maximum of the density on a bond between two like atoms of a non-metal or metalloid to those atoms.", "Electrons between the atoms, as in an electride, count as an atom's unless the density has a maximum there.", "The remaining notes are on the crystal's structure and ground state.", "r²SCAN puts the magnetic metals Cr, Fe and Co too low in energy beside many of their compounds, so one that has been made can seem unstable, most of all where that element is among its competing phases.", "r²SCAN can give a metal moments that are too large, or that the real one lacks, and can choose the wrong order."], "structure": {"cell": {"a": 7.419, "c": 3.981}, "sites": [["Y", "4g", 0.1741, 0.6741, 0], ["Mg", "2b", 0, 0, 0.5], ["Fe", "4h", 0.3875, 0.8875, 0.5]], "relaxed_in": "r²SCAN", "starting_structure": "a calculated one from the Alexandria database"}, "values": {"mean_charges_e": {"Y": 1.4, "Mg": 1.03, "Fe": -1.91}, "mean_basin_volumes_Å3": {"Y": 18.0, "Mg": 12.1, "Fe": 30.7}}, "ground_state": {"method": "r²SCAN", "program": "our DFT code", "energy_above_hull_meV_per_atom": 114, "magnetic_order": "ferromagnetic"}, "run_times": {"this_property": ["Our DFT code, r²SCAN single point with Bader charges (10 atoms, 400 k-points, spin-polarised): 33 s on 16 vCPUs (Intel Xeon)."]}}